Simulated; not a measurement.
{"formula": "RuSb", "space_group": "Pnma", "property": "surface energy and work function", "of": {"face": "(1 0 0)", "terminations": ["2 Ru, with Sb at 1.18 Å beneath it as cut", "Sb, with Sb at 0.58 Å beneath it as cut"]}, "method": {"name": "r²SCAN on a slab", "program": "dft", "known_error": "In our r²SCAN tests, work functions were 0.2 eV too low on average and up to 0.7 (37 faces of 16 crystals), and five elements' mean surface energies within 21% of measurement; compounds' are untested."}, "notes": ["The surface stress is rough: in our test on one face of a metal, it went from 0.8 to 1.9 N/m with the mesh and the thickness.", "The cut breaks 23.9 Ru–Sb (2.62 to 2.73 Å), 8.0 Ru–Ru (2.99 Å) and 8.0 Sb–Sb (3.22 Å) bonds per nm², for the two new faces together.", "The slab's two sides differ, so its energy and stress are their means, and any pair of numbers is in the order of the terminations.", "The slab is bare and stoichiometric. A learned potential (PET-OMat) chose its cut and starting positions, from which r²SCAN relaxed it, with its middle held. A reconstruction may have been missed, and no other thickness was tried.", "The values leave out spin–orbit coupling."], "structure": {"cell": {"a": 5.884, "b": 3.808, "c": 6.606}, "sites": [["Ru", "4c", 0.0049, 0.25, 0.2077], ["Sb", "4c", 0.2007, 0.25, 0.5819]], "relaxed_in": "r²SCAN", "starting_structure": "a measured one from the Crystallography Open Database", "slab": {"atoms": 24, "thickness_A": 17.7, "surface_cell": {"a": 3.81, "b": 6.61, "gamma": 90.0}}}, "values": {"mean_surface_energy_J_per_m2": 1.89, "work_function_eV": [4.84, 4.65], "mean_tensile_surface_stress_averaged_over_directions_N_per_m": 1.0, "outer_atoms_move_out_from_slab_middle_A": [{"Ru": -0.11}, {"Sb": 0.05}]}, "ground_state": {"method": "r²SCAN", "program": "dft", "energy_above_hull_meV_per_atom": 65, "magnetic_order": "none"}, "notes_on_the_results": {"notes": ["Relaxing forms new Ru–Ru bonds of 2.46 Å in place of severed ones.", "Another cut of this face gives 1.92 J/m², as the mean of its two sides."]}, "run_times": {"this_property": ["The learned potential PET-OMat, first guess at the structure, which DFT may not use (8 atoms): 8 s on 4 vCPUs (Intel Xeon).", "The learned potential PET-OMat, screening and relaxations of candidate slabs, 4 runs (at most 112 atoms): from 40 s (1 face) to 2.7 min (13 faces) on 16 vCPUs (AMD EPYC), summing to 4.8 min.", "r²SCAN relaxation in a fixed cell, 4 runs (cell with vacuum): from 22 s (16 atoms, 70 k-points, 6 steps) to 2.4 min (48 atoms, 30 k-points, 7 steps) on 16 vCPUs (AMD EPYC), summing to 4.2 min.", "r²SCAN single point, 8 runs: from 13 s (8 atoms, 1,500 k-points) to 2.0 min (48 atoms, 75 k-points, cell with vacuum) on 16 vCPUs (AMD EPYC), summing to 5.0 min.", "Together these used 3.7 vCPU-hours.", "These runs were for 4 cuts of its faces together."]}}